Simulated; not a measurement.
{"formula": "FrRa2Co2F9", "space_group": "R3m", "property": "effective masses", "method": {"name": "r²SCAN+U without spin–orbit coupling or phonons, as the bare bands' conductivity masses, averaged over each edge's carriers at 300 K", "program": "The DFT code and BoltzTraP2 26.3.1"}, "notes": ["A carrier's mass is the harmonic mean over directions.", "The distance to the next band is the least at one k-point, among the states within 0.1 eV of the edge.", "A density-of-states mass is that of one band with both spins which would hold as many carriers.", "The moments are held in their order, which a real crystal may have lost at 300 K. Another order, even of nearly the same energy, can halve or double a heavy mass.", "Values are capped at 50 mₑ. A heavier mass is only rough, and the interpolation's noise can make it far too light.", "These masses can depend strongly on the U, and with the same U two codes differed by a quarter in one of our tests. Real carriers in such a crystal may hop as small polarons, which are left out.", "Coordinates of k are in the reciprocal axes of the conventional cell.", "The remaining notes are on the crystal's structure and ground state.", "Nearly all the compounds of Fr and Ra from which the hull is built are copies of like elements' compounds, so a missing competing phase is likelier than usual.", "In our tests on five chlorides and bromides, the gap in r²SCAN with a U was up to 1.5 eV too narrow. We have tested no fluoride, whose gap may be several eV too narrow.", "r²SCAN+U can choose the wrong magnetic order, or give one to a crystal that really has none."], "caution": "Some of these results are doubtful; see the notes after them.", "values": {"electron_mass_mₑ": "over 50", "electron_masses_by_direction_mₑ": {"in the ab plane": "over 50", "along c": "over 50"}, "electron_density_of_states_mass_mₑ": 22, "effective_density_of_conduction_states_at_300_K_per_cm3": 2.6e+21, "conduction_bottom_at": "zone-boundary point k = (0, 0, 1.5)", "distance_to_the_next_conduction_band_of_its_spin_eV": 0.87, "distance_to_the_conduction_bottom_of_the_other_spin_eV": 0.02, "hole_mass_mₑ": "over 50", "hole_masses_by_direction_mₑ": {"in the ab plane": 41, "along c": "over 50"}, "hole_density_of_states_mass_mₑ": 28, "effective_density_of_valence_states_at_300_K_per_cm3": 3.8e+21, "valence_top_at": "zone-boundary point k = (0.5, 0, 0.5)", "distance_to_the_next_valence_band_of_its_spin_eV": 0.0, "distance_to_the_valence_top_of_the_other_spin_eV": 0.02}, "structure": {"cell": {"a": 6.012, "c": 21.69}, "sites": [["Fr", "3a", 0, 0, 0], ["Ra", "3a", 0, 0, 0.2151], ["Ra", "3a", 0, 0, 0.4229], ["Co", "3a", 0, 0, 0.6074], ["Co", "3a", 0, 0, 0.8256], ["F", "9b", 0.1591, 0.8409, 0.544], ["F", "9b", 0.1643, 0.8357, 0.3174], ["F", "9b", 0.1659, 0.8341, 0.7804]], "relaxed_in": "r²SCAN+U (U = 2.3 eV on Co)", "starting_structure": "a guess, made by putting other elements into another crystal's structure, with its cell estimated from like compounds, by learned potentials and a fit to DFT's volumes"}, "ground_state": {"method": "r²SCAN+U", "program": "dft", "energy_above_hull_meV_per_atom": 7, "magnetic_order": "ferrimagnetic"}, "notes_on_the_results": {"notes": ["Electrons, whose edge lies at the zone-boundary point k = (0, 0, 1.5): 110 mₑ in the ab plane and 730 along c, with a harmonic mean of 150. Their density-of-states mass, that of one band with both spins which would hold as many carriers as all their valleys do, is 21.9 mₑ. At the edge's own wavevector, the next band of its spin lies 1.20 eV higher. Among the states within 0.1 eV of the edge, that vertical distance falls to about 0.87 eV. The other spin's edge lies about 0.02 eV higher.", "Holes, whose edge lies at the zone-boundary point k = (0.5, 0, 0.5): 41.0 mₑ in the ab plane and 2200 along c, with a harmonic mean of 61. Their density-of-states mass, that of one band with both spins which would hold as many carriers as all their valleys do, is 28.2 mₑ. At the edge's own wavevector, the next band of its spin lies 0.11 eV lower. Among the states within 0.1 eV of the edge, that vertical distance falls to zero. The other spin's edge lies about 0.02 eV lower.", "HSE06 puts the conduction bottom at Γ, so the electrons' masses may differ from these.", "The remaining notes are on the crystal's structure and ground state.", "Its opposed Co moments are equal, as in an antiferromagnet, and it counts as ferrimagnetic only because no symmetry relates their sites."], "on_the_method": {"known_error": "We have no test on magnets or on bands as narrow as its electrons' and holes', whose masses depend strongly on the functional and the U, and whose real carriers often hop as small polarons."}}, "run_times": {"this_property": ["r²SCAN+U single point with band energies, 4 runs (14 atoms, 196 k-points, spin-polarised): from 45 s (bands at 32 k-points) to 2.9 min (bands at 320 k-points) on 16 vCPUs (Intel Xeon), summing to 7.1 min.", "r²SCAN+U single point with band energies (14 atoms, 196 k-points, bands at 1 k-point, spin-polarised): 2.7 min on 4 vCPUs (Intel Xeon).", "BoltzTraP2, band interpolation and Boltzmann transport (14 atoms, 6 bands, 32 irreducible k-points): 4 s on 4 vCPUs (Intel Xeon).", "Together these used 2.1 vCPU-hours."]}}